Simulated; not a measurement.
{"formula": "Mg3CdTe4", "space_group": "P-4m2", "property": "infrared spectrum", "method": {"name": "r²SCAN+rVV10, from the harmonic vibrations at Γ and the Born charges, with the response to a field in r²SCAN", "program": "dft", "known_error": "In our tests of r²SCAN on 200 measured infrared and Raman lines of 41 crystals, half of the frequencies were within 1.6% and nine in ten within 7%, soft ones worst, but no intensity was compared with a measurement."}, "notes": ["By symmetry, the optical modes are 3A1, seen in Raman spectra alone; and 4B2 + 7E, seen in both Raman and infrared spectra.", "The lines are at their harmonic, transverse frequencies. Stability away from Γ wasn't calculated. Only some are described one by one, mostly the strongest. Intensities are areas, averaged over directions and for a mole of the formula as it's written. A relative one has the largest as 100, and is null where symmetry forbids the line. Brackets give the direction of the field that is absorbed. Only the main shares of the kinetic energy are given. A line with no motion named may still stretch bonds.", "The values leave out spin–orbit coupling.", "The remaining notes are on the crystal's structure and ground state.", "The gap in r²SCAN+rVV10 is typically 20 to 30% too narrow, by our tests.", "With spin–orbit coupling a gap in r²SCAN+rVV10 is usually too narrow, so it needn't be nearer the real one than the gap without."], "structure": {"cell": {"a": 4.57, "c": 12.902}, "sites": [["Mg", "1a", 0, 0, 0], ["Mg", "2f", 0.5, 0.5, 0.2482], ["Cd", "1d", 0, 0, 0.5], ["Te", "2g", 0, 0.5, 0.1242], ["Te", "2g", 0, 0.5, 0.6286]], "relaxed_in": "r²SCAN+rVV10", "starting_structure": "a calculated one, made by putting other elements into a structure from the Materials Project or the Crystallography Open Database and relaxing it with the learned potential PET-OMat"}, "values": {"infrared_active_lines": 11, "strongest_line_cm-1": 245, "its_intensity_km_per_mol": 714, "total_intensity_km_per_mol": 1804, "highest_polar_longitudinal_frequency_cm-1": 288, "lines": [{"frequency_cm-1": 36, "symmetry": "E (⊥ c)", "relative_intensity": 0, "raman_active": true, "kinetic_energy": "Te 57%, Cd 37%"}, {"frequency_cm-1": 141, "symmetry": "E (⊥ c)", "relative_intensity": 19, "raman_active": true, "kinetic_energy": "Te 56%, Cd 44%", "motion": "stretches Cd–Te"}, {"frequency_cm-1": 150, "symmetry": "B2 (∥ c)", "relative_intensity": 12, "raman_active": true, "kinetic_energy": "Cd 59%, Te 40%", "motion": "stretches Cd–Te"}, {"frequency_cm-1": 238, "symmetry": "E (⊥ c)", "relative_intensity": 45, "raman_active": true, "kinetic_energy": "Mg 84%, Te 16%", "motion": "stretches Mg–Te"}, {"frequency_cm-1": 245, "symmetry": "E (⊥ c)", "relative_intensity": 100, "raman_active": true, "kinetic_energy": "Mg 84%, Te 16%", "motion": "stretches Mg–Te"}, {"frequency_cm-1": 252, "symmetry": "B2 (∥ c)", "relative_intensity": 76, "raman_active": true, "kinetic_energy": "Mg 87%", "motion": "stretches Mg–Te"}, {"frequency_cm-1": 286, "symmetry": "A1", "relative_intensity": null, "raman_active": true, "kinetic_energy": "Mg 91%", "motion": "stretches Mg–Te"}], "all_absorbing_lines_cm-1": [36, 45, 53, 77, 141, 150, 234, 238, 245, 252, 285], "their_relative_intensities": [0, 0, 0, 0, 19, 12, 0, 45, 100, 76, 0]}, "ground_state": {"method": "r²SCAN+rVV10", "program": "dft", "energy_above_hull_meV_per_atom": 2, "magnetic_order": "none"}, "notes_on_the_results": {"notes": ["The Born charges, as means over directions and each element's atoms, are 1.92 for Mg, 2.09 for Cd and −1.96 for Te."]}, "run_times": {"this_property": ["r²SCAN+rVV10 finite-difference Γ-point phonons with their ground state (8 atoms, 72 k-points): 1.9 min on 16 vCPUs (AMD EPYC).", "r²SCAN DFPT permittivity and Born charges with their ground state (8 atoms, 72 k-points, 576-point k-mesh for the field's response in a reduced basis): 5.3 min on 16 vCPUs (AMD EPYC).", "Together these used 1.9 vCPU-hours."]}}